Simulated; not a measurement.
{"formula": "ScNi", "space_group": "Pnma", "property": "orbital make-up of the electronic states", "method": {"name": "r²SCAN, with Löwdin's projections of the states", "program": "our DFT code", "known_error": "In our tests on 61 crystals, our DFT code and VASP agreed within 0.05 eV on a centre and 1 point on a share nine times in ten, but another choice of orbitals often changes a share by 10 to 60% of itself, and typically moves a centre by 0.1 eV, or by 0.3 for an early metal's d and 0.7 for a metal's p."}, "notes": ["Our DFT code projects the states on free atoms' orbitals, made orthogonal by Löwdin's method, and our own script averages over energy, so counts and shares are approximate.", "A shell's centre is the mean energy of the middle 80% of its filled states, over all its element's atoms, and its marks are the means around their 10% and 90% points. Its count includes its share of the bonds, so a formally empty shell has one too.", "Energies are from the Fermi level, and states are counted down to −12 eV, or −17 for Sc 3d. A shell may have gaps between its marks, so its centre is a mean and needn't be a level. Weight in a distant band can pull a mark far out, and the centre too.", "Densities of states are of both spins, and are converged to about 5%, except beside narrow peaks and in dips. Those at the Fermi level are averaged over about 0.1 eV, so beside a steep edge they take in its tail.", "The rest of the states lies in shells that aren't named, such as most elements' outer s, or in no orbital, as between the atoms. Most metals' empty p shells aren't projected on, so their neighbours' counts and shares take in part of that weight.", "The d shell of Sc is wide enough to take in part of the neighbours' states, so its weight in the filled states and at the Fermi level can be too high."], "structure": {"cell": {"a": 6.309, "b": 4.134, "c": 5}, "sites": [["Sc", "4c", 0.1815, 0.25, 0.1391], ["Ni", "4c", 0.0361, 0.25, 0.6379]], "relaxed_in": "r²SCAN", "starting_structure": "a calculated one from the Alexandria database"}, "values": {"filled_shells": {"Sc 3d": {"electrons_per_atom": 1.9, "centre_eV": -1.95, "lower_mark_eV": -3.5, "upper_mark_eV": -0.3}, "Ni 3d": {"electrons_per_atom": 8.9, "centre_eV": -1.99, "lower_mark_eV": -2.9, "upper_mark_eV": -1.1}}, "states_at_the_fermi_level_per_eV_per_atom": 0.7, "mean_states_per_eV_per_atom_in_ranges_from_the_fermi_level": {"−1.5 to 0 eV": 1.32, "−0.3 to 0 eV": 0.66, "0 to 0.3 eV": 0.69, "0 to 1.5 eV": 0.83}, "shares_at_the_fermi_level_percent": {"Sc 3d": 55, "Ni 3d": 20, "the rest": 26}, "states_at_the_fermi_level_per_eV_per_atom_of_its_element": {"Sc 3d": 0.76, "Ni 3d": 0.27}}, "ground_state": {"method": "r²SCAN", "program": "our DFT code", "energy_above_hull_meV_per_atom": 20, "magnetic_order": "none"}, "notes_on_the_results": {"notes": ["Within 1.5 eV of the Fermi level the density of states, per eV and atom and averaged over about 0.1 eV, is highest (3.58) at −1.40 eV. It stays above half of that from −1.68 to −1.12 eV, which reaches beyond those 1.5 eV. Within 1.5 eV of the Fermi level it is lowest (0.43) at −0.80 eV.", "The remaining notes are on the crystal's structure and ground state.", "The crystal lies 20 meV per atom above another structure of this formula, a measured one (COD 1523178) in space group Pm-3m."]}, "run_times": {"this_property": ["Our DFT code, r²SCAN single point with density of states (8 atoms, 378 k-points, 2,288-point k-mesh for the density of states): 25 s on 16 vCPUs (Intel Xeon)."]}}